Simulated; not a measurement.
{"formula": "AgSbTeO6", "space_group": "P-31c", "property": "Seebeck coefficient against doping and temperature", "of": {"carriers": "holes"}, "method": {"name": "Boltzmann equation at a constant relaxation time, on r²SCAN's bands with spin–orbit coupling", "program": "The DFT code and BoltzTraP2 26.3.1", "known_error": "In our tests on 18 doped crystals with gaps under 1 eV in r²SCAN, it missed 76 measured coefficients by 24 μV/K in the median, and nine in ten by under 100. Our checks add no k-points between the lines that a note describes, so a value can occasionally be off by several times what they show, above all where many bands cross near an edge, as in a supercell."}, "notes": ["Each mass is that of one parabolic band with as many holes and the same conductivity or Seebeck coefficient. Those are of the holes alone, and count the undoped crystal's own among them.", "The values without an axis are for grains of all orientations side by side.", "While one sign of carrier conducts, the coefficient depends on how the relaxation time changes with energy, and not on its length. The second set of values has scattering in proportion to the density of states, which in doped crystals missed measurements by more, nearly always falling short, and sometimes had the wrong sign.", "Doping only moves the Fermi level in the static crystal's bands, which is crude at 10²¹ per cm³. Phonon drag and polarons are left out, and whether the crystal can be so doped or so heated isn't calculated.", "The remaining notes are on the crystal's structure and ground state.", "r²SCAN puts Cu's and Ag's filled d levels too high, so such a compound's gap is typically 0.8 to 1.5 eV too narrow, and can close."], "caution": "Some of these results are doubtful; see the notes after them.", "structure": {"cell": {"a": 5.25, "c": 10.4}, "sites": [["Ag", "2b", 0, 0, 0], ["Sb", "2c", "1/3", "2/3", 0.25], ["Te", "2d", "2/3", "1/3", 0.25], ["O", "12i", 0.0082, 0.3812, 0.6455]], "relaxed_in": "r²SCAN", "starting_structure": "a calculated one from the Alexandria database"}, "values": {"net_doping_per_cm3": [1e+18, 1e+19, 1e+20, 1e+21], "seebeck_coefficient_microvolt_per_K": {"300 K": [778, 579, 381, 182], "600 K": [297, 613, 423, 223], "900 K": [-236, null, 428, 245]}, "seebeck_coefficient_with_scattering_by_density_of_states_microvolt_per_K": {"300 K": [761, 563, 366, 174], "600 K": [-587, 4, 405, 216], "900 K": [-332, -395, -191, 224]}, "seebeck_coefficient_by_axis_microvolt_per_K": {"a": {"300 K": [777, 578, 380, 182], "600 K": [189, 609, 423, 222], "900 K": [-273, -41, 420, 244]}, "c": {"300 K": [779, 580, 382, 183], "600 K": [473, 618, 424, 224], "900 K": [-142, 204, 437, 246]}}, "conductivity_over_relaxation_time_1e18_per_ohm_m_s": {"300 K": [0.014, 0.14, 1.4, 14], "600 K": [0.019, 0.12, 1.2, 11], "900 K": [0.35, 0.24, 0.96, 9.0]}, "conductivity_over_relaxation_time_by_axis_1e18_per_ohm_m_s": {"a": {"300 K": [0.012, 0.12, 1.2, 11], "600 K": [0.018, 0.097, 0.95, 9.2], "900 K": [0.37, 0.24, 0.79, 7.4]}, "c": {"300 K": [0.019, 0.19, 1.9, 19], "600 K": [0.022, 0.16, 1.6, 15], "900 K": [0.29, 0.25, 1.3, 12]}}, "undoped_seebeck_coefficient_microvolt_per_K": {"600 K": -358, "900 K": -253}, "undoped_seebeck_coefficient_with_scattering_by_density_of_states_microvolt_per_K": {"600 K": -499, "900 K": -323}, "undoped_seebeck_coefficient_by_axis_microvolt_per_K": {"a": {"600 K": -405, "900 K": -284}, "c": {"600 K": -238, "900 K": -172}}, "undoped_conductivity_over_relaxation_time_1e18_per_ohm_m_s": {"600 K": 0.028, "900 K": 0.38}, "undoped_conductivity_over_relaxation_time_by_axis_1e18_per_ohm_m_s": {"a": {"600 K": 0.03, "900 K": 0.41}, "c": {"600 K": 0.023, "900 K": 0.31}}, "undoped_carriers_of_each_sign_per_cm3": {"600 K": 3.1e+17, "900 K": 4.4e+18}, "fermi_level_below_the_valence_band_top_eV": {"300 K": [-0.17, -0.11, -0.05, 0.02], "600 K": [-0.39, -0.28, -0.16, -0.03], "900 K": [-0.51, -0.44, -0.27, -0.09]}, "conductivity_mass_in_electron_masses": {"300 K": [2.0, 2.0, 2.0, 2.1], "600 K": [2.4, 2.4, 2.4, 2.5], "900 K": [3.0, 3.0, 3.0, 3.1]}, "seebeck_mass_in_electron_masses": {"300 K": [9.0, 9.0, 9.0, 8.2], "600 K": [6.3, 6.3, 6.3, 5.9], "900 K": [5.0, null, 4.9, 4.7]}, "highest_power_factor_over_relaxation_time_1e10_W_per_m_K2_s": {"300 K": 46, "600 K": 56, "900 K": null}, "doping_at_that_power_factor_per_cm3": {"300 K": 1e+21, "600 K": 1e+21, "900 K": null}, "seebeck_coefficient_at_that_power_factor_microvolt_per_K": {"300 K": 182, "600 K": 223, "900 K": null}, "gap_of_these_bands_eV": 0.66}, "ground_state": {"method": "r²SCAN", "program": "dft", "energy_above_hull_meV_per_atom": 0, "magnetic_order": "none"}, "notes_on_the_results": {"notes": ["The undoped crystal's own electrons and holes change the coefficient by 10 μV/K or more up to 10¹⁸ per cm³ at 600 K and up to 10²⁰ at 900 K, and the second set's often at heavier doping and lower temperature too. Those values, of which some even have their sign reversed, hang on the gap, and on giving electrons and holes the same relaxation time. r²SCAN usually makes a gap too narrow. HSE06 gives these bands a gap of 1.85 eV.", "The bands have a gap of 0.66 eV, against a gap of 0.70 eV without spin–orbit coupling.", "Within 0.3 eV of their top, the valence bands have maxima at Γ (one valley, shared by 2 bands), at a point near k = (0.33, 0.33, 0.31) (2 valleys, 0.03 eV lower) and at A (one valley, 0.25 eV lower). Here k is in the reciprocal axes of the conventional cell. Valleys with a barrier of under 15 meV between them count as one. Where two bands cross, the interpolation can make the crossing look like a valley.", "The sums count the calculated bands' states within 1.2 eV of the band edges, with BoltzTraP2's limit on the Fermi function's argument (fd._FD_XMAX) set to 60. For the second set, our script finds the mean squared velocity at each energy in bins of 0.005 meV, on up to eight randomly shifted k-meshes.", "BoltzTraP2 interpolated the bands from 289 k-points that symmetry leaves distinct, and misses further points near the edges by about 2 meV. The crystal's lattice planes lie up to 10.4 Å apart, so each k-point near a band edge was put on a line of 16 across the zone, at right angles to those planes. As a check, the sums were repeated with lines of half as many, and with a Fourier series that is smoother from one line to the next, each time with other random shifts. That changes the given tables of Seebeck coefficients and conductivities by 5% or less, with a coefficient's size taken as at least 86 μV/K and at most 500. Any that it changes by over 5%, or doesn't give, is null, as is an axis's coefficient wherever its conductivity is. So is any mass or power factor that rests on one, or itself changes by over 10%, or whose best doping isn't settled.", "The undoped values hang on the gap, and the coefficient above all on the assumption that electrons and holes have the same relaxation time. At 300 K so few carriers cross the gap that they aren't given.", "The highest power factor is sought among the dopings of 10¹⁷ to 10²¹ per cm³ that give the coefficient the carriers' own sign, and leave the Fermi level within 0.5 eV of the gap. At 300 and 600 K it is still rising at one of those limits."]}, "run_times": {"this_property": ["r²SCAN+SOC single point with band energies, 3 runs (18 atoms, 75 k-points): from 17 s (bands at 28 k-points) to 40 s (bands at 99 k-points) on 16 vCPUs, summing to 85 s.", "r²SCAN+SOC single point with band energies (18 atoms, 75 k-points, bands at 194 k-points): 13 min on 16 vCPUs (Intel Xeon).", "BoltzTraP2, band interpolation and Boltzmann transport, 3 runs (18 atoms, 8 bands): from 12 s to 15 s (both of those: 289 irreducible k-points) on 4 vCPUs (AMD EPYC), summing to 42 s.", "BoltzTraP2, band interpolation and search for valleys (18 atoms, 8 bands, 101 irreducible k-points): 2 s on 4 vCPUs (Intel Xeon).", "Together these used 4.0 vCPU-hours."]}}